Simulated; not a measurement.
{"formula": "Rb3La2PuTe6", "space_group": "C2/m", "property": "band gap", "method": {"name": "HSE06, without phonons or spin–orbit coupling", "program": "dft", "known_error": "We have no test on such magnets, and in our tests on four magnetic dioxides of actinides HSE06 missed the measured gap by 0.3 eV on average."}, "notes": ["The least direct gap is taken within one spin.", "Spin–orbit coupling, which is left out, splits a partly filled f shell, and may change this gap markedly.", "Coordinates of k are in the reciprocal axes of the conventional cell.", "The remaining notes are on the crystal's structure and ground state.", "A partly filled 5f shell has several states in r²SCAN, and a calculation can end in one that is up to 0.1 eV per atom above the lowest, with another gap and another ranking of the magnetic orders.", "r²SCAN+rVV10 can choose the wrong magnetic order, or give one to a crystal that really has none."], "caution": "The crystal's structure or ground state is in some doubt; see the notes after the results.", "structure": {"cell": {"a": 8.121, "b": 14.015, "c": 8.823, "beta": 107.84}, "sites": [["Rb", "2a", 0, 0, 0], ["Rb", "4g", 0, 0.3314, 0], ["La", "4h", 0, 0.1664, 0.5], ["Pu", "2d", 0, 0.5, 0.5], ["Te", "4i", 0.242, 0, 0.7087], ["Te", "8j", 0.2329, 0.3364, 0.7077]], "relaxed_in": "r²SCAN+rVV10", "starting_structure": "a calculated one from the Alexandria database"}, "values": {"band_gap_eV": 1.95, "gap_type": "indirect", "valence_top_at": "Γ", "conduction_bottom_at": "zone-boundary point k = (0, 1, 0)", "least_direct_gap_eV": 2.23, "least_direct_gap_at": "Γ", "band_gap_with_spin_orbit_eV": null}, "ground_state": {"method": "r²SCAN+rVV10", "program": "dft", "energy_above_hull_meV_per_atom": 0, "band_gap_eV": 0.88, "band_gap_with_spin_orbit_eV": 0.83, "magnetic_order": "ferromagnetic", "kind_of_order_is_decided_in_this_method": false}, "notes_on_the_results": {"notes": ["Both edges belong to the majority spin.", "HSE06 with spin–orbit coupling isn't set up here for magnets. The change that the coupling makes in r²SCAN+rVV10 would leave a gap of 1.90 eV, but what it does to this partly filled shell there needn't hold in HSE06.", "The remaining notes are on the crystal's structure and ground state.", "The ground state's moments on plutonium are the spins alone, without the orbital moments that spin–orbit coupling brings. The real moments on plutonium, and their order, may be quite different, or they may vanish.", "The magnetic order is undecided, since the lowest states are too close to rank with confidence. The spins lie 8.1 Å or more apart and hardly couple, so they would be paramagnetic at all but the lowest temperatures.", "The gap depends on the order: in r²SCAN+rVV10 and on the same k-points, another state, with opposed spins and no net moment, has a gap that is 0.10 eV wider."]}, "run_times": {"this_property": ["HSE06 single point with band energies (12 atoms, 3×3×3 k-mesh, bands at 7 k-points, spin-polarised): 25 min on 16 vCPUs (Intel Xeon).", "HSE06 single point with band energies (12 atoms, 3×3×3 k-mesh, bands at 7 k-points, spin-polarised): 12 min on 32 vCPUs (Intel Xeon).", "PBEsol+U single point, 2 runs (12 atoms, 6 k-points, spin-polarised): 19 to 66 s each on 4 vCPUs (Intel Xeon).", "PBEsol+U search for the lowest filling of the orbitals (12 atoms, 6 k-points, spin-polarised, light settings): 1.9 min on 4 vCPUs (Intel Xeon).", "Together these used 13 vCPU-hours."]}}